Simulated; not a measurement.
{"series": "Fluorite oxides with 1 Mg on cation sites and 1 anion vacancy, in a cell of 32 formula units, stress-free", "what_changes": "the host", "about": "These values are gathered from the members' own records, and the series may have further members that aren't given here. A pair of members is compared in the methods that have both. The methods disagree on it if two put it in opposite orders, each by more than any stated margin, and it's otherwise too close to tell if one is within that margin. Signs are counted likewise. A percentage is null where the mean size is within the margin. Agreement between methods doesn't show that they're right.", "quantities": [{"quantity": "the monoclinic (P2₁/c) phase's energy over the polar phase's, in meV per formula unit", "methods_and_checks": ["DFT, from structures that the learned potential PET-MAD proposed. Each semilocal functional has its own relaxations, and any other method is a single point on those of r²SCAN+rVV10. The nearest checks against measurements follow, for r²SCAN+rVV10. The tetragonal phase's energy over the monoclinic's at 0 K, against the heats of that change in hot HfO2 and ZrO2: 28% too high on 2 values (mark 30%); the change is 98% off. This missed our marks. Whether the dopants with which one lab found a high remanent polarisation (Y, La, Sr, Ba, Nd, Sm and Er) favour polar over monoclinic HfO2, at 6.25%, more than those with a low one (Al, Ga, In, Mg, Co and Ni): 42 of 42 pairs go the right way. This met our marks. The order within either group wasn't tested. Which way HfO2's phases move with more Y, Sr, Ba, Mg or Ce, against experiment: 5 of 6 go the right way. This met our marks. The wrong one is Mg's."], "members": [{"member": "Hf0.5Zr0.5O2", "r²SCAN+rVV10": -38.1, "r²SCAN": -54.2, "PBEsol": -54.6, "LDA": -42.3, "HSE06": -65.4}, {"member": "HfO2", "r²SCAN+rVV10": -45.4, "r²SCAN": -62.0, "PBEsol": -60.4, "LDA": -49.5, "HSE06": -70.3}, {"member": "ZrO2", "r²SCAN+rVV10": -33.8, "r²SCAN": -49.4, "PBEsol": -51.2, "LDA": -38.1, "HSE06": -62.5}, {"member": "Hf0.75Zr0.25O2", "r²SCAN+rVV10": -40.6, "r²SCAN": -57.2, "PBEsol": -56.5, "LDA": -44.8, "HSE06": -66.7}, {"member": "Hf0.25Zr0.75O2", "r²SCAN+rVV10": -36.8, "r²SCAN": -52.4, "PBEsol": -53.5, "LDA": -40.9, "HSE06": -64.7}], "agreement": {"margin": 2.0, "all methods": {"on_each_member's_sign": {"agree": 5, "disagree": 0}, "on_each_pair's_order": {"agree": 7, "disagree": 0, "too_close_to_tell": 3}}, "r²SCAN against r²SCAN+rVV10": {"on_each_member's_sign": {"agree": 5, "disagree": 0}, "on_each_pair's_order": {"agree": 9, "disagree": 0, "too_close_to_tell": 1}, "mean_difference": -16.1, "mean_absolute_difference_as_percent_of_the_mean_size": 41.3, "mean_absolute_difference_in_changes_between_members_as_percent_of_their_mean_size": 11.1}, "PBEsol against r²SCAN+rVV10": {"on_each_member's_sign": {"agree": 5, "disagree": 0}, "on_each_pair's_order": {"agree": 8, "disagree": 0, "too_close_to_tell": 2}, "mean_difference": -16.3, "mean_absolute_difference_as_percent_of_the_mean_size": 41.9, "mean_absolute_difference_in_changes_between_members_as_percent_of_their_mean_size": 20.7}, "LDA against r²SCAN+rVV10": {"on_each_member's_sign": {"agree": 5, "disagree": 0}, "on_each_pair's_order": {"agree": 9, "disagree": 0, "too_close_to_tell": 1}, "mean_difference": -4.18, "mean_absolute_difference_as_percent_of_the_mean_size": 10.7, "mean_absolute_difference_in_changes_between_members_as_percent_of_their_mean_size": 1.9}, "HSE06 against r²SCAN+rVV10": {"on_each_member's_sign": {"agree": 5, "disagree": 0}, "on_each_pair's_order": {"agree": 7, "disagree": 0, "too_close_to_tell": 3}, "mean_difference": -27.0, "mean_absolute_difference_as_percent_of_the_mean_size": 69.3, "mean_absolute_difference_in_changes_between_members_as_percent_of_their_mean_size": 34.8}}}, {"quantity": "the tetragonal (P4₂/nmc) phase's energy over the polar phase's, in meV per formula unit", "methods_and_checks": ["DFT, from structures that the learned potential PET-MAD proposed. Each semilocal functional has its own relaxations, and any other method is a single point on those of r²SCAN+rVV10. The nearest checks against measurements follow, for r²SCAN+rVV10. The tetragonal phase's energy over the monoclinic's at 0 K, against the heats of that change in hot HfO2 and ZrO2: 28% too high on 2 values (mark 30%); the change is 98% off. This missed our marks. Whether the dopants with which one lab found a high remanent polarisation (Y, La, Sr, Ba, Nd, Sm and Er) favour polar over monoclinic HfO2, at 6.25%, more than those with a low one (Al, Ga, In, Mg, Co and Ni): 42 of 42 pairs go the right way. This met our marks. The order within either group wasn't tested. Which way HfO2's phases move with more Y, Sr, Ba, Mg or Ce, against experiment: 5 of 6 go the right way. This met our marks. The wrong one is Mg's."], "members": [{"member": "Hf0.5Zr0.5O2", "r²SCAN+rVV10": 37.6, "r²SCAN": 41.2, "PBEsol": 35.4, "LDA": 22.6, "HSE06": 39.3}, {"member": "HfO2", "note": "Its own record lists a doubt. In r²SCAN, the tetragonal phase relaxed to a structure nearer to the polar phase.", "r²SCAN+rVV10": 60.8, "PBEsol": 56.1, "LDA": 49.1, "HSE06": 56.9}, {"member": "ZrO2", "r²SCAN+rVV10": 15.5, "r²SCAN": 20.7, "PBEsol": 15.1, "LDA": -2.2, "HSE06": 21.6}, {"member": "Hf0.75Zr0.25O2", "r²SCAN+rVV10": 47.4, "r²SCAN": 50.3, "PBEsol": 44.6, "LDA": 33.8, "HSE06": 47.6}, {"member": "Hf0.25Zr0.75O2", "r²SCAN+rVV10": 26.2, "r²SCAN": 30.7, "PBEsol": 24.9, "LDA": 9.7, "HSE06": 30.2}], "agreement": {"margin": 2.0, "all methods": {"on_each_member's_sign": {"agree": 4, "disagree": 1}, "on_each_pair's_order": {"agree": 10, "disagree": 0}}, "PBEsol against r²SCAN+rVV10": {"on_each_member's_sign": {"agree": 5, "disagree": 0}, "on_each_pair's_order": {"agree": 10, "disagree": 0}, "mean_difference": -2.28, "mean_absolute_difference_as_percent_of_the_mean_size": 6.1, "mean_absolute_difference_in_changes_between_members_as_percent_of_their_mean_size": 9.0}, "LDA against r²SCAN+rVV10": {"on_each_member's_sign": {"agree": 4, "disagree": 1}, "on_each_pair's_order": {"agree": 10, "disagree": 0}, "mean_difference": -14.9, "mean_absolute_difference_as_percent_of_the_mean_size": 39.7, "mean_absolute_difference_in_changes_between_members_as_percent_of_their_mean_size": 13.3}, "HSE06 against r²SCAN+rVV10": {"on_each_member's_sign": {"agree": 5, "disagree": 0}, "on_each_pair's_order": {"agree": 10, "disagree": 0}, "mean_difference": 1.62, "mean_absolute_difference_as_percent_of_the_mean_size": 8.5, "mean_absolute_difference_in_changes_between_members_as_percent_of_their_mean_size": 21.3}, "r²SCAN against r²SCAN+rVV10": {"on_each_member's_sign": {"agree": 4, "disagree": 0}, "on_each_pair's_order": {"agree": 6, "disagree": 0}, "mean_difference": 4.05, "mean_absolute_difference_as_percent_of_the_mean_size": 12.8, "mean_absolute_difference_in_changes_between_members_as_percent_of_their_mean_size": 7.3}}}, {"quantity": "the polar phase's gap, in eV", "methods_and_checks": ["DFT, from structures that the learned potential PET-MAD proposed. Each semilocal functional has its own relaxations, and any other method is a single point on those of r²SCAN+rVV10. The gap counts a defect's level. The nearest checks against measurements follow. The HSE06 gap, against a film of Hf0.5Zr0.5O2: 6% too high on 1 value (mark 10%). This met our marks."], "members": [{"member": "Hf0.5Zr0.5O2", "r²SCAN+rVV10": 4.1, "r²SCAN": 4.17, "PBEsol": 3.67, "LDA": 3.65, "HSE06": 5.25}, {"member": "HfO2", "r²SCAN+rVV10": 4.19, "r²SCAN": 4.28, "PBEsol": 3.77, "LDA": 3.72, "HSE06": 5.37}, {"member": "ZrO2", "r²SCAN+rVV10": 4.0, "r²SCAN": 4.07, "PBEsol": 3.59, "LDA": 3.56, "HSE06": 5.14}, {"member": "Hf0.75Zr0.25O2", "r²SCAN+rVV10": 4.06, "r²SCAN": 4.13, "PBEsol": 3.65, "LDA": 3.62, "HSE06": 5.22}, {"member": "Hf0.25Zr0.75O2", "r²SCAN+rVV10": 4.01, "r²SCAN": 4.08, "PBEsol": 3.6, "LDA": 3.57, "HSE06": 5.16}], "agreement": {"margin": 0.03, "all methods": {"on_each_member's_sign": {"agree": 5, "disagree": 0}, "on_each_pair's_order": {"agree": 8, "disagree": 0, "too_close_to_tell": 2}}, "r²SCAN against r²SCAN+rVV10": {"on_each_member's_sign": {"agree": 5, "disagree": 0}, "on_each_pair's_order": {"agree": 9, "disagree": 0, "too_close_to_tell": 1}, "mean_difference": 0.074, "mean_absolute_difference_as_percent_of_the_mean_size": 1.8, "mean_absolute_difference_in_changes_between_members_as_percent_of_their_mean_size": 8.5}, "PBEsol against r²SCAN+rVV10": {"on_each_member's_sign": {"agree": 5, "disagree": 0}, "on_each_pair's_order": {"agree": 8, "disagree": 0, "too_close_to_tell": 2}, "mean_difference": -0.416, "mean_absolute_difference_as_percent_of_the_mean_size": 10.2, "mean_absolute_difference_in_changes_between_members_as_percent_of_their_mean_size": 10.6}, "LDA against r²SCAN+rVV10": {"on_each_member's_sign": {"agree": 5, "disagree": 0}, "on_each_pair's_order": {"agree": 8, "disagree": 0, "too_close_to_tell": 2}, "mean_difference": -0.448, "mean_absolute_difference_as_percent_of_the_mean_size": 11.0, "mean_absolute_difference_in_changes_between_members_as_percent_of_their_mean_size": 14.9}, "HSE06 against r²SCAN+rVV10": {"on_each_member's_sign": {"agree": 5, "disagree": 0}, "on_each_pair's_order": {"agree": 8, "disagree": 0, "too_close_to_tell": 2}, "mean_difference": 1.16, "mean_absolute_difference_as_percent_of_the_mean_size": 28.4, "mean_absolute_difference_in_changes_between_members_as_percent_of_their_mean_size": 19.1}}}, {"quantity": "the barrier to uniform reversal by the tetragonal structure, in meV per formula unit", "methods_and_checks": ["DFT, from structures that the learned potential PET-MAD proposed. Each semilocal functional has its own relaxations, and any other method is a single point on those of r²SCAN+rVV10. A barrier is its top over the starting state, so it leaves out the larger climb from any lower structure on the way. Barriers have no measured values. The nearest checks against measurements follow, for r²SCAN+rVV10. The steepest slope of a uniform reversal's energy against its polarisation, on the route where it's least, against the coercive fields along c of (111) HfO2 films with Ce, Y or Zr: 7.7 times as large on 5 values (mark 50%). This missed our marks. Films switch by nuclei and moving walls."], "members": [{"member": "Hf0.5Zr0.5O2", "r²SCAN+rVV10": 48.3, "r²SCAN": 48.8, "PBEsol": 45.9, "LDA": 42.2, "HSE06": 46.4}, {"member": "HfO2", "r²SCAN+rVV10": 66.9, "r²SCAN": 69.1, "PBEsol": 62.3, "LDA": 59.9, "HSE06": 62.1}, {"member": "ZrO2", "r²SCAN+rVV10": 30.8, "r²SCAN": 30.9, "PBEsol": 30.1, "LDA": 26.3, "HSE06": 30.5}, {"member": "Hf0.75Zr0.25O2", "r²SCAN+rVV10": 57.7, "r²SCAN": 57.5, "PBEsol": 54.0, "LDA": 50.4, "HSE06": 54.0}, {"member": "Hf0.25Zr0.75O2", "r²SCAN+rVV10": 37.7, "r²SCAN": 37.9, "PBEsol": 36.2, "LDA": 32.1, "HSE06": 37.4}], "agreement": {"margin": 2.0, "all methods": {"on_each_member's_sign": {"agree": 5, "disagree": 0}, "on_each_pair's_order": {"agree": 10, "disagree": 0}}, "r²SCAN against r²SCAN+rVV10": {"on_each_member's_sign": {"agree": 5, "disagree": 0}, "on_each_pair's_order": {"agree": 10, "disagree": 0}, "mean_difference": 0.56, "mean_absolute_difference_as_percent_of_the_mean_size": 1.3, "mean_absolute_difference_in_changes_between_members_as_percent_of_their_mean_size": 5.6}, "PBEsol against r²SCAN+rVV10": {"on_each_member's_sign": {"agree": 5, "disagree": 0}, "on_each_pair's_order": {"agree": 10, "disagree": 0}, "mean_difference": -2.58, "mean_absolute_difference_as_percent_of_the_mean_size": 5.3, "mean_absolute_difference_in_changes_between_members_as_percent_of_their_mean_size": 10.8}, "LDA against r²SCAN+rVV10": {"on_each_member's_sign": {"agree": 5, "disagree": 0}, "on_each_pair's_order": {"agree": 10, "disagree": 0}, "mean_difference": -6.1, "mean_absolute_difference_as_percent_of_the_mean_size": 12.6, "mean_absolute_difference_in_changes_between_members_as_percent_of_their_mean_size": 7.6}, "HSE06 against r²SCAN+rVV10": {"on_each_member's_sign": {"agree": 5, "disagree": 0}, "on_each_pair's_order": {"agree": 10, "disagree": 0}, "mean_difference": -2.2, "mean_absolute_difference_as_percent_of_the_mean_size": 4.6, "mean_absolute_difference_in_changes_between_members_as_percent_of_their_mean_size": 13.4}}}, {"quantity": "the barrier to uniform reversal across the cation planes, in meV per formula unit", "methods_and_checks": ["DFT, from structures that the learned potential PET-MAD proposed. Each semilocal functional has its own relaxations, and any other method is a single point on those of r²SCAN+rVV10. A barrier is its top over the starting state, so it leaves out the larger climb from any lower structure on the way. Barriers have no measured values. The nearest checks against measurements follow, for r²SCAN+rVV10. The steepest slope of a uniform reversal's energy against its polarisation, on the route where it's least, against the coercive fields along c of (111) HfO2 films with Ce, Y or Zr: 7.7 times as large on 5 values (mark 50%). This missed our marks. Films switch by nuclei and moving walls."], "members": [{"member": "Hf0.5Zr0.5O2", "r²SCAN+rVV10": 143.6, "r²SCAN": 154.7, "PBEsol": 146.1, "LDA": 143.8, "HSE06": 171.5}, {"member": "HfO2", "r²SCAN+rVV10": 160.2, "r²SCAN": 171.7, "PBEsol": 161.7, "LDA": 159.0, "HSE06": 187.5}, {"member": "ZrO2", "r²SCAN+rVV10": 124.9, "r²SCAN": 135.9, "PBEsol": 129.3, "LDA": 126.6, "HSE06": 155.0}, {"member": "Hf0.75Zr0.25O2", "r²SCAN+rVV10": 150.0, "r²SCAN": 160.9, "PBEsol": 152.3, "LDA": 149.5, "HSE06": 177.8}, {"member": "Hf0.25Zr0.75O2", "r²SCAN+rVV10": 132.6, "r²SCAN": 143.5, "PBEsol": 136.3, "LDA": 133.8, "HSE06": 161.9}], "agreement": {"margin": 2.0, "all methods": {"on_each_member's_sign": {"agree": 5, "disagree": 0}, "on_each_pair's_order": {"agree": 10, "disagree": 0}}, "r²SCAN against r²SCAN+rVV10": {"on_each_member's_sign": {"agree": 5, "disagree": 0}, "on_each_pair's_order": {"agree": 10, "disagree": 0}, "mean_difference": 11.1, "mean_absolute_difference_as_percent_of_the_mean_size": 7.8, "mean_absolute_difference_in_changes_between_members_as_percent_of_their_mean_size": 1.6}, "PBEsol against r²SCAN+rVV10": {"on_each_member's_sign": {"agree": 5, "disagree": 0}, "on_each_pair's_order": {"agree": 10, "disagree": 0}, "mean_difference": 2.88, "mean_absolute_difference_as_percent_of_the_mean_size": 2.0, "mean_absolute_difference_in_changes_between_members_as_percent_of_their_mean_size": 8.2}, "LDA against r²SCAN+rVV10": {"on_each_member's_sign": {"agree": 5, "disagree": 0}, "on_each_pair's_order": {"agree": 10, "disagree": 0}, "mean_difference": 0.28, "mean_absolute_difference_as_percent_of_the_mean_size": 0.7, "mean_absolute_difference_in_changes_between_members_as_percent_of_their_mean_size": 8.5}, "HSE06 against r²SCAN+rVV10": {"on_each_member's_sign": {"agree": 5, "disagree": 0}, "on_each_pair's_order": {"agree": 10, "disagree": 0}, "mean_difference": 28.5, "mean_absolute_difference_as_percent_of_the_mean_size": 20.0, "mean_absolute_difference_in_changes_between_members_as_percent_of_their_mean_size": 8.1}}}, {"quantity": "the barrier on the lowest free path found, in meV per formula unit", "methods_and_checks": ["DFT, from structures that the learned potential PET-MAD proposed. Each semilocal functional has its own relaxations, and any other method is a single point on those of r²SCAN+rVV10. A barrier is its top over the starting state, so it leaves out the larger climb from any lower structure on the way. On a free path the rows of atoms needn't reverse in step, so its barrier depends on the cell's size. The main method is r²SCAN+rVV10. The other methods have only the saddle that is highest in the main one. Barriers have no measured values. The nearest checks against measurements follow, for r²SCAN+rVV10. The steepest slope of a uniform reversal's energy against its polarisation, on the route where it's least, against the coercive fields along c of (111) HfO2 films with Ce, Y or Zr: 7.7 times as large on 5 values (mark 50%). This missed our marks. Films switch by nuclei and moving walls."], "members": [{"member": "Hf0.5Zr0.5O2", "note": "Its rows are in step at its top.", "r²SCAN+rVV10": 44.9, "r²SCAN": 45.8, "PBEsol": 42.7, "LDA": 37.7, "HSE06": 43.8}, {"member": "HfO2", "r²SCAN+rVV10": 54.6, "r²SCAN": 58.8, "PBEsol": 53.4, "LDA": 53.1, "HSE06": 63.9}, {"member": "ZrO2", "r²SCAN+rVV10": 28.3, "r²SCAN": 29.0, "PBEsol": 27.7, "LDA": 22.6, "HSE06": 28.8}, {"member": "Hf0.75Zr0.25O2", "r²SCAN+rVV10": 52.2, "r²SCAN": 56.0, "PBEsol": 52.2, "LDA": 51.8}, {"member": "Hf0.25Zr0.75O2", "note": "Its rows are in step at its top.", "r²SCAN+rVV10": 34.4, "r²SCAN": 35.5, "PBEsol": 33.2, "LDA": 27.4, "HSE06": 35.0}]}, {"quantity": "the polarisation that reverses by the tetragonal structure, in μC/cm²", "methods_and_checks": ["DFT, from structures that the learned potential PET-MAD proposed. Each semilocal functional has its own relaxations, and any other method is a single point on those of r²SCAN+rVV10. The nearest checks against measurements follow, for r²SCAN+rVV10. The polarisation by the tetragonal route, against spontaneous ones inferred from Y-doped HfO2 films: 12% off on 3 values (mark 20%). This met our marks. That polarisation, against √3 times the remanent one of (111) HfO2 films with Ce, Y or Zr: 2.1 times as large on 5 values (mark 20%); the changes are 46% off; 2 of 2 go the right way. This missed our marks. A remanent value counts only the part of a film that is polar and switches."], "members": [{"member": "Hf0.5Zr0.5O2", "r²SCAN+rVV10": 49.6, "r²SCAN": 47.9, "PBEsol": 50.3, "LDA": 52.1}, {"member": "HfO2", "r²SCAN+rVV10": 50.1, "r²SCAN": 48.4, "PBEsol": 50.5, "LDA": 52.8}, {"member": "ZrO2", "r²SCAN+rVV10": 49.3, "r²SCAN": 47.4, "PBEsol": 50.0, "LDA": 51.7}, {"member": "Hf0.75Zr0.25O2", "r²SCAN+rVV10": 50.1, "r²SCAN": 48.5, "PBEsol": 50.6, "LDA": 52.7}, {"member": "Hf0.25Zr0.75O2", "r²SCAN+rVV10": 49.4, "r²SCAN": 47.5, "PBEsol": 50.1, "LDA": 51.8}], "agreement": {"margin": 0.3, "all methods": {"on_each_member's_sign": {"agree": 5, "disagree": 0}, "on_each_pair's_order": {"agree": 4, "disagree": 0, "too_close_to_tell": 6}}, "r²SCAN against r²SCAN+rVV10": {"on_each_member's_sign": {"agree": 5, "disagree": 0}, "on_each_pair's_order": {"agree": 6, "disagree": 0, "too_close_to_tell": 4}, "mean_difference": -1.76, "mean_absolute_difference_as_percent_of_the_mean_size": 3.5, "mean_absolute_difference_in_changes_between_members_as_percent_of_their_mean_size": 34.8}, "PBEsol against r²SCAN+rVV10": {"on_each_member's_sign": {"agree": 5, "disagree": 0}, "on_each_pair's_order": {"agree": 4, "disagree": 0, "too_close_to_tell": 6}, "mean_difference": 0.6, "mean_absolute_difference_as_percent_of_the_mean_size": 1.2, "mean_absolute_difference_in_changes_between_members_as_percent_of_their_mean_size": 34.8}, "LDA against r²SCAN+rVV10": {"on_each_member's_sign": {"agree": 5, "disagree": 0}, "on_each_pair's_order": {"agree": 6, "disagree": 0, "too_close_to_tell": 4}, "mean_difference": 2.52, "mean_absolute_difference_as_percent_of_the_mean_size": 5.1, "mean_absolute_difference_in_changes_between_members_as_percent_of_their_mean_size": 34.8}}}, {"quantity": "the polarisation that reverses across the cation planes, in μC/cm²", "methods_and_checks": ["DFT, from structures that the learned potential PET-MAD proposed. Each semilocal functional has its own relaxations, and any other method is a single point on those of r²SCAN+rVV10. The nearest checks against measurements follow, for r²SCAN+rVV10. The polarisation by the tetragonal route, against spontaneous ones inferred from Y-doped HfO2 films: 12% off on 3 values (mark 20%). This met our marks. That polarisation, against √3 times the remanent one of (111) HfO2 films with Ce, Y or Zr: 2.1 times as large on 5 values (mark 20%); the changes are 46% off; 2 of 2 go the right way. This missed our marks. A remanent value counts only the part of a film that is polar and switches."], "members": [{"member": "Hf0.5Zr0.5O2", "r²SCAN+rVV10": 66.3, "r²SCAN": 67.5, "PBEsol": 66.0, "LDA": 66.0}, {"member": "HfO2", "r²SCAN+rVV10": 66.7, "r²SCAN": 68.0, "PBEsol": 66.5, "LDA": 66.3}, {"member": "ZrO2", "r²SCAN+rVV10": 65.6, "r²SCAN": 67.0, "PBEsol": 65.4, "LDA": 65.5}, {"member": "Hf0.75Zr0.25O2", "r²SCAN+rVV10": 66.5, "r²SCAN": 67.6, "PBEsol": 66.2, "LDA": 66.1}, {"member": "Hf0.25Zr0.75O2", "r²SCAN+rVV10": 65.9, "r²SCAN": 67.2, "PBEsol": 65.7, "LDA": 65.8}], "agreement": {"margin": 0.3, "all methods": {"on_each_member's_sign": {"agree": 5, "disagree": 0}, "on_each_pair's_order": {"agree": 4, "disagree": 0, "too_close_to_tell": 6}}, "r²SCAN against r²SCAN+rVV10": {"on_each_member's_sign": {"agree": 5, "disagree": 0}, "on_each_pair's_order": {"agree": 6, "disagree": 0, "too_close_to_tell": 4}, "mean_difference": 1.26, "mean_absolute_difference_as_percent_of_the_mean_size": 1.9, "mean_absolute_difference_in_changes_between_members_as_percent_of_their_mean_size": 25.0}, "PBEsol against r²SCAN+rVV10": {"on_each_member's_sign": {"agree": 5, "disagree": 0}, "on_each_pair's_order": {"agree": 6, "disagree": 0, "too_close_to_tell": 4}, "mean_difference": -0.24, "mean_absolute_difference_as_percent_of_the_mean_size": 0.4, "mean_absolute_difference_in_changes_between_members_as_percent_of_their_mean_size": 10.7}, "LDA against r²SCAN+rVV10": {"on_each_member's_sign": {"agree": 5, "disagree": 0}, "on_each_pair's_order": {"agree": 4, "disagree": 0, "too_close_to_tell": 6}, "mean_difference": -0.26, "mean_absolute_difference_as_percent_of_the_mean_size": 0.4, "mean_absolute_difference_in_changes_between_members_as_percent_of_their_mean_size": 32.1}}}]}